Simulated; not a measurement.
{"title": "On β-ZrF₄(100), one Zr atom takes 2 N₂H₄", "sort": "ligand addition", "process": "A model of a step in thermal atomic layer etching. Materials and reagents are varied systematically, so this pair needn't be a known or workable etch.", "surface": "β-ZrF₄(100). The reacting atom is one of the top Zr atoms, chosen for its low coordination. It starts with 6 F as neighbours, of which 1 F is terminal.", "notation": "Each energy is that of its equation's right side less the left, so it's negative where energy is released. What isn't in square brackets is a gas.", "series": [{"series": "On fluorides and fluorinated surfaces, a metal atom takes 2 N₂H₄", "what_changes": "the surface", "here": "β-ZrF₄(100)"}, {"series": "On β-ZrF₄(100), one Zr atom takes 2 of a neutral base", "what_changes": "the ligand", "here": "N₂H₄"}, {"series": "On β-ZrF₄(100), one Zr atom takes one N₂H₄ after another", "what_changes": "their number", "here": 2}], "method": {"slab": "The slab was cut from the crystal, at r²SCAN+rVV10's lattice, as a stoichiometric and nonpolar one whose ending the learned potential PET-MAD chose. Both its sides were relaxed in r²SCAN+rVV10 before its lowest atoms were held. For this record DFT relaxed all but the 54 held atoms of the slab's 160 (Zr₃₂F₁₂₈), in a periodic cell of 12.59 by 12.59 Å at 75° (1.54 nm²) that is 32.5 Å high.", "dft": "Plane-wave PAW DFT in our DFT code, with a cutoff of 570 eV (around which the plane waves fade out), the Γ point alone, Gaussian smearing of 0.02 eV and a dipole correction. Each gas is one molecule in a box, at the same cutoff. Structures were converged on r²SCAN+rVV10's own forces, to 0.03 eV/Å unless a doubt says otherwise, by our optimiser, in which a learned potential only chooses the next point. Each energy is then a single point with a search for lower electronic states, magnetic ones included. The values in HSE06-D3(BJ), rev-vdW-DF2, RPBE and ωB97M-V are such single points on r²SCAN+rVV10's structures, and not those methods' own minima or saddles. RPBE has no dispersion term, so can put a state that dispersion binds, as it does a large adsorbed molecule, far too high.", "search": "Each changed surface was searched with the potential PET-MAD-S 1.6, learned from r²SCAN without spin, with D3(BJ) added, in 144 to 480 relaxations from random starts, short hot dynamics, ligands placed anew and hops of anions. Only forms in which every ligand is whole and bonded to the reacting atom, and no other metal atom has moved by over 1.6 Å, were counted. Those counts include a deeper search, from new starts and with more moves of anions, for the surface with 2 N₂H₄ on its Zr atom and the surface without its Zr atom and 4 F. For the surface with 2 N₂H₄ on its Zr atom, DFT also relaxed a form that was found from another start, or on the matching slab of Hf. The vacancy was also searched without the limit on moves, which gained 0.1 eV at most. More starts were then made from these states' forms and their relatives' (with other ligands, or more or fewer, on this slab or a like one), and most were first relaxed and ranked with a second learned potential. Such a start led DFT to the given form of [the surface with 2 N₂H₄ on its Zr atom]. This record's counts and times leave out that ranking, and the starts that weren't kept. Molecules' shapes and spins were searched with the learned potential OrbMol-v2. DFT relaxed the lowest one or few of each, and its own lowest is given. A lower form may exist.", "crystal": "The bulk crystal is ZrF₄ in the space group C2/c, relaxed in r²SCAN+rVV10, with a 3×3×4 mesh of k-points."}, "known_errors": ["This sort of step hasn't been checked against measurements on surfaces.", "A search with twice the effort and another seed led DFT to a form of one of the changed surfaces over 0.1 eV lower in 11 of 46 repeated cases (by up to 1.33 eV). Those repeats were made without any deeper search. On halides, slabs with 1.5 to 2.1 times the atoms changed 12 cases' energies by 0.076 eV on average (2.1% of their mean size), and by at most 0.22. VASP, on the same structures and where it found the same total moments, changed 26 cases' energies by 0.035 eV on average (1.3% of their mean size), and by at most 0.18. A finer k-mesh changed 24 cases' energies by 0.007 eV on average (0.2% of their mean size), and by at most 0.08.", "With two or more ligands on the atom, one search alone can miss a far lower form. ", "Molecules and crystals passed our check of the changes between like cases, against measured or tabulated enthalpies, which include the vibrations that these energies lack. r²SCAN+rVV10's mean errors, with their shares of the enthalpies' mean size, were 0.17 eV (5%) for 19 sublimations of halides, 0.10 eV (9%) for 13 gaseous dimers and adducts, 0.31 eV (33%) for 9 gas reactions that each exchange two to four F for Cl (half of it from InF₃ alone) and 0.33 eV (35%) for 4 reactions that form gaseous acetylacetonates. In the first two groups its values mostly lie above the enthalpies. On r²SCAN+rVV10's structures the four shares were 4, 8, 50 and 52% in HSE06-D3(BJ); 11, 10, 39 and 46% in rev-vdW-DF2; 43, 42, 41 and 53% in RPBE; 4, 5, 35 and 24% in ωB97M-V.", "Energies are electronic ones, extrapolated to no smearing, with no zero-point, thermal or entropy terms and no spin–orbit coupling. They hold for this slab and coverage, and the slab's size wasn't varied for this case.", "These are differences between minima. No barrier was calculated, nor any decomposition of the ligands, and each gas is the one written molecule, though some would condense or form larger ones."], "values": [{"quantity": "energy to take up the last ligand", "definition": "[the surface with 1 N₂H₄ on its Zr atom] + N₂H₄ → [the surface with 2 N₂H₄ on its Zr atom]", "eV": {"r²SCAN+rVV10": -1.55, "HSE06-D3(BJ)": -1.28, "rev-vdW-DF2": -1.25, "ωB97M-V": -1.51}}, {"quantity": "energy for the atom to leave with its ligands", "definition": "[the surface with 2 N₂H₄ on its Zr atom] → [the surface without its Zr atom and 4 F] + ZrF₄(N₂H₄)₂", "eV": {"r²SCAN+rVV10": 4.74, "HSE06-D3(BJ)": 4.09, "rev-vdW-DF2": 3.57, "ωB97M-V": 4.74}}, {"quantity": "energy for the atom to leave as its plain halide", "definition": "[the starting surface] → [the surface without its Zr atom and 4 F] + ZrF₄", "eV": {"r²SCAN+rVV10": 3.45, "HSE06-D3(BJ)": 3.1, "rev-vdW-DF2": 2.56, "RPBE": 0.65, "ωB97M-V": 3.49}, "agreement": "The 4 methods with dispersion agree on the sign, and span 0.93 eV, or 27% of r²SCAN+rVV10's value. RPBE, without dispersion, has the same sign as r²SCAN+rVV10."}, {"quantity": "energy of the whole removal from this site", "definition": "[the starting surface] + 2 N₂H₄ → [the surface without its Zr atom and 4 F] + ZrF₄(N₂H₄)₂", "eV": {"r²SCAN+rVV10": 1.21, "HSE06-D3(BJ)": 1.05, "rev-vdW-DF2": 0.59, "RPBE": -0.57, "ωB97M-V": 1.3}, "agreement": "The 4 methods with dispersion agree on the sign, and span 0.71 eV, or 59% of r²SCAN+rVV10's value. RPBE, without dispersion, has the opposite sign to r²SCAN+rVV10."}, {"quantity": "energy of the whole removal from the bulk crystal", "definition": "[one Zr atom's share of the bulk crystal] + 2 N₂H₄ → ZrF₄(N₂H₄)₂", "eV": {"r²SCAN+rVV10": 0.35, "HSE06-D3(BJ)": 0.23, "rev-vdW-DF2": -0.08, "RPBE": -0.85, "ωB97M-V": 0.43}, "agreement": "The 4 methods with dispersion disagree on the sign, and span 0.51 eV, or 146% of r²SCAN+rVV10's value. RPBE, without dispersion, has the opposite sign to r²SCAN+rVV10."}], "notes": ["In the search for the surface with 1 N₂H₄ on its Zr atom, the learned potential met a form 0.12 eV below its own lowest, in which a ligand was no longer bonded to the reacting atom, and which DFT didn't calculate. That form was passed over, so the state may be metastable."], "states": {"about": "All of these are r²SCAN+rVV10's, unless a key names another method. An atom's number is its place in the cell, and a bonded neighbour is any atom within about 1.3 times the sum of the covalent radii. A slab's gap and edges are those of the whole thin slab at its k-points, surface states and underside included, so they aren't the material's own. Where a molecule has no bound empty level, its LUMO is a state of its box. The dipole is the whole cell's, and is positive where its positive end is on top. Numbers differ from state to state. Positions are those of the reacting atom, its ligands and their bonded neighbours, or of the atoms around a vacancy, with the vacuum along +z.", "each": [{"state": "the starting surface", "formula": "Zr₃₂F₁₂₈", "bonded_neighbours_Å": {"Zr25": "F143 1.87, F133 2.02, F110 2.03, F119 2.04, F124 2.05, F116 2.12"}, "bonds_that_tie_it_to_the_surface_Å": {"Zr25": [2.02, 2.03, 2.04, 2.05, 2.12]}, "bader_charges_e": {"Zr25": 2.88}, "gap_eV": {"r²SCAN+rVV10": 5.56, "HSE06-D3(BJ)": 7.06}, "band_edges_from_the_vacuum_eV": {"r²SCAN+rVV10": {"highest_filled": -10.82, "lowest_empty": -5.26}, "HSE06-D3(BJ)": {"highest_filled": -11.98, "lowest_empty": -4.92}}, "dipole_e_Å": 0.01, "positions_Å": "Zr25 15.18 11.83 17.91; F110 17.09 11.22 18.23; F116 15.98 12.85 16.23; F119 13.26 11.81 17.20; F124 15.23 10.32 16.52; F133 14.82 13.74 18.44; F143 14.66 11.03 19.52"}, {"state": "the surface with 1 N₂H₄ on its Zr atom", "formula": "Zr₃₂N₂H₄F₁₂₈", "other_starts_relaxed_by_dft_lie_higher_by_eV": [0.31, 0.35, 0.36], "bonded_neighbours_Å": {"Zr25": "F143 1.91, F133 2.08, F110 2.10, F119 2.13, F124 2.15, F116 2.15, N161 2.31, N162 2.40"}, "bonds_that_tie_it_to_the_surface_Å": {"Zr25": [2.08, 2.1, 2.13, 2.15, 2.15]}, "ligands'_bonds_to_metal_atoms_Å": ["N₂H₄: N161–Zr25 2.31, N162–Zr25 2.40"], "rise_from_its_starting_place_Å": 0.05, "bader_charges_e": {"Zr25": 2.83, "N161": -0.78, "sum over the ligands": 0.23}, "gap_eV": {"r²SCAN+rVV10": 3.97, "HSE06-D3(BJ)": 5.19}, "dipole_e_Å": 0.78}, {"state": "the surface with 2 N₂H₄ on its Zr atom", "formula": "Zr₃₂N₄H₈F₁₂₈", "other_starts_relaxed_by_dft_lie_higher_by_eV": [0.12, 0.38, 0.49, 0.5, 0.51], "bonded_neighbours_Å": {"Zr25": "F143 1.93, F110 2.08, F119 2.09, F133 2.11, F116 2.13, F124 2.18, N167 2.41, N161 2.58"}, "bonds_that_tie_it_to_the_surface_Å": {"Zr25": [2.08, 2.09, 2.11, 2.13, 2.18]}, "ligands'_bonds_to_metal_atoms_Å": ["N₂H₄: N161–Zr25 2.58, N162–Zr26 2.53", "N₂H₄: N167–Zr25 2.41"], "rise_from_its_starting_place_Å": 0.13, "bader_charges_e": {"Zr25": 2.84, "N161": -0.75, "N167": -0.76, "sum over the ligands": 0.32}, "gap_eV": {"r²SCAN+rVV10": 3.11, "HSE06-D3(BJ)": 4.31}, "band_edges_from_the_vacuum_eV": {"r²SCAN+rVV10": {"highest_filled": -7.4, "lowest_empty": -4.3}, "HSE06-D3(BJ)": {"highest_filled": -8.24, "lowest_empty": -3.93}}, "dipole_e_Å": 0.83, "positions_Å": "Zr25 15.19 11.85 18.04; Zr26 12.45 7.28 17.14; F110 16.89 10.70 18.38; F116 16.03 12.86 16.36; F119 13.25 11.76 17.27; F124 15.25 10.37 16.44; F133 14.43 13.82 18.17; F143 14.76 11.94 19.92; N161 14.18 9.70 19.04; N162 14.21 8.31 18.63; H163 13.20 9.95 19.16; H164 14.61 9.79 19.95; H165 15.16 8.14 18.31; H166 14.08 7.73 19.45; N167 16.97 13.13 19.03; N168 17.15 14.54 18.84; H169 17.84 12.69 18.73; H170 16.88 12.89 20.02; H171 17.99 14.82 19.36; H172 16.36 15.01 19.29"}, {"state": "N₂H₄", "formula": "N₂H₄", "other_starts_relaxed_by_dft_lie_higher_by_eV": [0.12], "bader_charges_e": {"N1": -0.69}}, {"state": "the surface without its Zr atom and 4 F", "formula": "Zr₃₁F₁₂₄", "other_starts_relaxed_by_dft_lie_higher_by_eV": [0.0, 0.06, 0.11, 0.2], "bonded_neighbours_Å": {"F121": "Zr27 1.91", "F129": "Zr24 1.89", "F109": "Zr21 1.89", "Zr24": "F139 1.89, F129 1.89, F114 2.02, F115 2.12, F140 2.15, F120 2.17", "Zr21": "F109 1.89, F137 1.89, F138 2.05, F110 2.08, F112 2.13, F124 2.15", "Zr23": "F144 1.86, F111 2.04, F113 2.07, F116 2.07, F132 2.08, F123 2.09", "Zr26": "F89 2.03, F69 2.04, F120 2.05, F91 2.05, F67 2.09, F131 2.10, F128 2.11", "F116": "Zr23 2.07, Zr7 2.21"}, "gap_eV": {"r²SCAN+rVV10": 5.34, "HSE06-D3(BJ)": 6.87}, "dipole_e_Å": -0.05, "positions_Å": "Zr21 18.72 9.60 18.00; Zr23 11.12 11.19 16.97; Zr24 13.94 15.61 17.89; Zr26 16.74 14.57 15.05; F109 17.22 10.01 19.06; F116 12.07 10.85 15.17; F121 15.20 10.43 16.27; F129 13.27 13.93 18.42"}, {"state": "ZrF₄(N₂H₄)₂", "formula": "ZrN₄H₈F₄", "other_starts_relaxed_by_dft_lie_higher_by_eV": [0.1], "bonded_neighbours_Å": {"Zr1": "F3 1.92, F2 1.93, F4 1.97, F5 1.97, N6 2.42, N12 2.47"}, "bader_charges_e": {"Zr1": 2.76, "F2": -0.72, "F3": -0.71, "F4": -0.74, "F5": -0.74, "N6": -0.79, "N12": -0.76}, "homo_lumo_gap_eV": {"r²SCAN+rVV10": 5.71, "HSE06-D3(BJ)": 6.56}, "positions_Å": "Zr1 8.15 7.45 7.94; F2 8.96 6.70 6.36; F3 6.71 6.28 8.47; F4 7.18 8.94 7.10; F5 9.52 6.95 9.27; N6 7.78 8.94 9.81; N7 6.65 9.83 9.73; H8 8.67 9.43 9.90; H9 7.66 8.36 10.63; H10 6.89 10.71 10.18; H11 6.50 10.00 8.75; N12 9.93 9.12 7.61; N13 10.61 9.48 8.83; H14 10.55 8.75 6.90; H15 9.49 9.96 7.24; H16 10.80 8.59 9.29; H17 11.50 9.93 8.62"}, {"state": "ZrF₄", "formula": "ZrF₄", "bonded_neighbours_Å": {"Zr1": "F5 1.90, F3 1.90, F2 1.90, F4 1.90"}, "bader_charges_e": {"Zr1": 2.75, "F5": -0.69}}]}, "run_times": ["r²SCAN+rVV10 relaxation in our DFT code, with the learned potential PET-MAD choosing the steps, 21 runs (155 to 172 atoms): 52 to 329 s each on 16 vCPUs (AMD EPYC, AMD EPYC 9755, Intel Xeon).", "r²SCAN+rVV10 single point in our DFT code, with a search for lower electronic states, 21 runs (155 to 172 atoms): 105 to 499 s each on 16 vCPUs (AMD EPYC, AMD EPYC 9755, Intel Xeon, Intel Xeon 6975P-C).", "search for low forms with the learned potential PET-MAD and D3(BJ), 5 runs (155 to 172 atoms): 2,360 to 5,564 s each on 16 vCPUs (AMD EPYC, Intel Xeon).", "search for low forms with the learned potential PET-MAD and D3(BJ), 3 runs (155 to 160 atoms): 2,904 to 3,748 s each on 32 vCPUs (AMD EPYC).", "rev-vdW-DF2 single point in our DFT code, with a search for lower electronic states, 5 runs (155 to 172 atoms): 51 to 180 s each on 16 vCPUs (AMD EPYC, AMD EPYC 9755, Intel Xeon).", "RPBE single point in our DFT code, with a search for lower electronic states, 5 runs (155 to 172 atoms): 42 to 121 s each on 16 vCPUs (AMD EPYC, AMD EPYC 9755, Intel Xeon).", "HSE06-D3(BJ) single point in our DFT code, with a search for lower electronic states, 2 runs (155 to 160 atoms): 21 to 23 s each on one H200.", "ωB97M-V single point in our DFT code, with a search for lower electronic states (160 atoms): 59 s on one H200.", "HSE06-D3(BJ) single point in our DFT code, with a search for lower electronic states, 3 runs (155 to 172 atoms): 22 to 27 s each on one H100.", "ωB97M-V single point in our DFT code, with a search for lower electronic states, 4 runs (155 to 172 atoms): 62 to 73 s each on one H100.", "search for a molecule's low forms with the learned potential OrbMol-v2, 3 runs (5 to 17 atoms): 13 to 101 s each on 8 vCPUs (AMD EPYC, Intel Xeon).", "r²SCAN+rVV10 relaxation of a molecule in our DFT code, with the learned potential OrbMol-v2 choosing the steps, 5 runs (5 to 17 atoms): 17 to 61 s each on 16 vCPUs (AMD EPYC, Intel Xeon).", "r²SCAN+rVV10 single point of a molecule in our DFT code, with a search for lower electronic states, 3 runs (5 to 6 atoms): 27 to 44 s each on 8 vCPUs (AMD EPYC).", "rev-vdW-DF2 single point of a molecule in our DFT code, with a search for lower electronic states, 2 runs (5 to 6 atoms): 20 to 45 s each on 8 vCPUs (AMD EPYC).", "RPBE single point of a molecule in our DFT code, with a search for lower electronic states, 2 runs (5 to 6 atoms): 12 to 24 s each on 8 vCPUs (AMD EPYC).", "HSE06-D3(BJ) single point of a molecule in our DFT code, with a search for lower electronic states (6 atoms): 21 s on 8 vCPUs (AMD EPYC).", "ωB97M-V single point of a molecule in our DFT code, with a search for lower electronic states (6 atoms): 74 s on 8 vCPUs (AMD EPYC).", "r²SCAN+rVV10 single point of a molecule in our DFT code, with a search for lower electronic states, 2 runs (17 atoms): 54 to 96 s each on 16 vCPUs (AMD EPYC, Intel Xeon).", "rev-vdW-DF2 single point of a molecule in our DFT code, with a search for lower electronic states (17 atoms): 90 s on 16 vCPUs (Intel Xeon).", "RPBE single point of a molecule in our DFT code, with a search for lower electronic states (17 atoms): 105 s on 16 vCPUs (Intel Xeon).", "HSE06-D3(BJ) single point of a molecule in our DFT code, with a search for lower electronic states (17 atoms): 12 s on one H100.", "ωB97M-V single point of a molecule in our DFT code, with a search for lower electronic states (17 atoms): 22 s on one H100.", "HSE06-D3(BJ) single point of a molecule in our DFT code, with a search for lower electronic states (5 atoms): 12 s on one H200.", "ωB97M-V single point of a molecule in our DFT code, with a search for lower electronic states (5 atoms): 14 s on one H200.", "r²SCAN+rVV10 single point of the bulk crystal in our DFT code, with a search for lower electronic states (30 atoms): 18 s on 16 vCPUs (AMD EPYC).", "rev-vdW-DF2 single point of the bulk crystal in our DFT code, with a search for lower electronic states (30 atoms): 11 s on 16 vCPUs (AMD EPYC).", "RPBE single point of the bulk crystal in our DFT code, with a search for lower electronic states (30 atoms): 10 s on 16 vCPUs (AMD EPYC).", "HSE06-D3(BJ) single point of the bulk crystal in our DFT code, with a search for lower electronic states (30 atoms): 23 s on one H200.", "ωB97M-V single point of the bulk crystal in our DFT code, with a search for lower electronic states (30 atoms): 36 s on one H200."]}